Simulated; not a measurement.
{"formula": "ScN", "space_group": "Fm-3m", "property": "a calculation that gave no result", "of": {"calculation": "a search for hops in a learned potential", "settings": {"ion": "N", "by": "interstitial"}}, "method": {"name": "a search for hops in a learned potential, for the crystal as relaxed in r²SCAN", "program": "UPET 0.3.1, and the DFT code"}, "caution": "The crystal's structure or ground state is in some doubt; see the notes after the results.", "structure": {"cell": {"a": 4.498}, "sites": [["Sc", "4a", 0, 0, 0], ["N", "4b", 0.5, 0.5, 0.5]], "relaxed_in": "r²SCAN", "starting_structure": "a measured one from the Crystallography Open Database"}, "ground_state": {"method": "r²SCAN", "program": "dft", "energy_above_hull_meV_per_atom": 0, "magnetic_order": "none"}, "notes_on_the_results": {"notes": ["No barrier is given for interstitial N, since the search in the learned potential failed to reach the saddle of a hop that may decide the barrier, and a second search, in PET-OMat, gave no sound path either. So DFT had no sound path to calculate. The search ran in the learned potential PET-MAD, in a supercell of 54 atoms that repeats every 9.5 Å, with the crystal's lattice held. The interstitial and its saddles were then relaxed again in a cell of 324 atoms (16.5 Å), whose energies are given. The potential has no notion of charge. The interstitial is at (0.36, 0.50, 0.50), with 1 Sc at 1.90 Å and 1 N at 1.25 Å. Energies are counted from the interstitial's lowest form. The lowest hops are one of 0.63 Å along ⟨100⟩, with its saddle at 0.45 eV; one of 2.77 Å, at 1.82 eV; another of 2.77 Å, at 2.21 eV in the smaller cell. A saddle that is given only for the smaller cell couldn't be followed into the larger. Of 19 candidate hops, 5 were followed to a saddle, and 2 of those proved to be several hops in a row. As the potential relaxes them, without DFT, the hops that it followed to a saddle cross the crystal in all three directions at 1.82 eV, which is at best an upper limit. That figure doesn't count as a value. Halfway along, and roughly relaxed by the potential in the smaller cell, one hop whose saddle wasn't reached lies at 4.00 eV. The search broke down there, so that is no result. Every barrier, place, length and energy here, but the perfect crystal's, comes from structures that the learned potential relaxed and DFT didn't. Fixed settings of the search for hops, unless a run says otherwise: BFGS relaxes the defect's forms to 0.015 eV/Å or for 150 steps, whichever comes first. A band starts with 5 to 9 images between its ends, and has springs of 1 eV/Å² and the improved tangent. FIRE moves it to 0.3 eV/Å or for 25 steps, and then, with its top image climbing and looser limits for the others, to 0.04 eV/Å or for 80 steps. A band that passes a resting place is split there. A top image that hasn't settled is then moved on its own, by BFGS. A hop is given up if its ends relax to other places, if over 0.12 eV/Å is left on its top image, or if an atom jumps over 2.2 Å between images. In a larger cell BFGS relaxes each form and saddle to 0.01 eV/Å or for 110 steps, with a saddle kept from moving along its band. Any band still running 120 minutes into the search is stopped, and so is any relaxation at 180 minutes. Within one search, any second potential only recalculates the energies, with no atom moved, and its figures aren't given here.", "The remaining notes are on the crystal's structure and ground state.", "In r²SCAN, a gap as narrow as this crystal's is often half the real one, or less."]}, "run_times": {"this_calculation": ["The learned potential PET-MAD, relaxations and nudged elastic bands for an interstitial's hops (55 atoms, at least 5 paths, minima and saddles relaxed again with 325 atoms): 35 min on 16 vCPUs (AMD EPYC).", "The learned potential PET-OMat, relaxations and nudged elastic bands for an interstitial's hops (55 atoms, at least 2 paths, minima and saddles relaxed again with 325 atoms): 8.9 min on 16 vCPUs (Intel Xeon).", "Together these used 12 vCPU-hours."]}}